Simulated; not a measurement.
{"property": "adsorption energy", "adsorbate": "CF3COOH", "adsorbate_name": "trifluoroacetic acid", "adsorbate_formula": "C2HF3O2", "surface": "dried amorphous SiO₂, with strained, exposed Si and 1.4 free OH per nm²", "series": ["Adsorption of the carboxylic acids, RCOOH, on dried amorphous SiO₂, with strained, exposed Si and 1.4 free OH per nm², changing the group R", "Adsorption of CF3COOH on amorphous SiO₂, changing how the surface is ended"], "definition": "The energy of the slab with one adsorbate, less those of the relaxed clean slab and the free adsorbate, so that a negative one means binding. It has no zero-point, thermal or spin–orbit term.", "method": "Plane-wave PAW DFT, with a dipole correction and Gaussian smearing of 0.01 eV, extrapolated to none. r²SCAN+rVV10 relaxed the slabs at a cutoff of 570 eV with the Γ point. rev-vdW-DF2, RPBE-D3, HSE06-D3 and ωB97M-V are self-consistent single points on those structures, at 510 eV (570 for ωB97M-V). D3 is the dftd3 library's, with zero damping for RPBE and Becke–Johnson damping for HSE06. The free adsorbate is in a box, at Γ. The DFT code's cutoffs are the middle of a smooth edge, and its single points have its search for lower electronic states. The slab's runs have no spin, and that with the adsorbate was tested for a magnetic state.", "slab": "The slab was cut from a glass that the learned potential PET-MAD-S 1.6 quenched from the melt, and that r²SCAN+rVV10 relaxed to zero stress. Its lower part is held, and the cut bonds there are capped with H or OH. That potential chose which silanols to condense, and annealed the top, and r²SCAN+rVV10 then chose among several forms. Its cell has 58 O, 29 Si and 8 H, and one adsorbate on one side, which is 0.69 per nm².", "search": "The learned potential PET-MAD with D3 and another learned potential proposed poses from 240 starts and 48 further moves. DFT took a few steps in 13 trials, and went on to relax 6. The search was for the whole molecule, and didn't look for its reactions, whose products may lie much lower. Starts were put in contact, so a barrier may lie between the gas and a structure here.", "known_errors": "Against 14 measured energies of small molecules on hydroxylated silica, r²SCAN+rVV10 failed our check. It missed them by 0.51 eV on average (95% of their mean), mostly binding too strongly, and changes between like cases by 0.30 eV (326%). The other methods' errors in the energies were 83% in rev-vdW-DF2, 78% in RPBE-D3, 101% in HSE06-D3 and 93% in ωB97M-V. All but one of those cases set a powder against the best site of a small patch of glass, which has deep hollows and strained Si. They leave out additions across a Si–O bond, by a rule made after the first results. On quartz, the one crystal, r²SCAN+rVV10's error was 5%. None of those adsorbates had F. In 76 adsorptions of molecules on silicon and, less often, its oxide and nitride, mostly weak ones, the mean differences from our values corrected to CCSD(T) were 8% (0.05 eV) for r²SCAN+rVV10, 10% for rev-vdW-DF2, 12% for ωB97M-V, 15% for RPBE-D3 and 17% for HSE06-D3. In 70 random cases, two searches that were at least as thorough as this one differed by over 0.05 eV in five (by up to 1.2 eV, or about 50%), and in a sixth only one of them found a minimum with the molecule whole. So a lower structure is missed in a few per cent or more. In 25 cases, 1.3 to 2 times the area moved the energy by 0.02 eV on average (1%), and 0.19 at most. In 27 cases on nine crystalline faces, a slab half as thick again moved it by 0.01 eV on average (1%) and 0.08 at most, but on rutile TiO₂(110) the thickness moved it by up to 0.3 eV (12%). ", "notes": ["This is one patch of 1.5 nm² of one glass, whose sites differ from each other and from other patches'. It has strained small rings, and hollows about 5 Å deep. Its two silanols are a vicinal pair, with no hydrogen bond. One top Si is strongly flattened, and may be unusually reactive.", "The energies here count from a higher, metastable form."], "lower_product_from_another_start": {"about": "So in r²SCAN+rVV10 the whole adsorbate is at best metastable. The barrier to this wasn't calculated and may be high, and other products may lie lower.", "binding": "It is split into C2F3O2 (bonded to the surface's Si) and H (bonded to the surface's O). Within the adsorbate 1 O–H bond opened. Within the slab 1 Si–O bond opened."}, "in_r²SCAN+rVV10": {"geometry": {"about": "A bond here is a distance within 0.4 Å of the sum of two covalent radii, or 0.3 Å with H.", "binding": "1 of its O is bonded to 1 Si of the surface. It donates 1 hydrogen bond.", "bonds_to_the_surface": {"adsorbate O (which had bonds to 1 C) to surface Si (which had bonds to 4 O)": {"ang": [1.88], "bond_index_ICOBI": [0.41]}}, "hydrogen_bonds_ang": [{"adsorbate O–H···O": 1.57}], "height_of_its_lowest_O_over_the_outermost_O_ang": -0.13, "its_most_changed_bonds_free_and_adsorbed_ang": {"C–O": [[1.335, 1.269], [1.194, 1.242]], "O–H": [[0.969, 1.021]], "C–F": [[1.326, 1.34], [1.34, 1.328], [1.34, 1.331]]}, "largest_move_in_the_slab_but_for_H_ang": {"O": 0.45}, "shortest_distance_to_its_periodic_images_ang": 9.22}, "parts_of_the_energy_eV": {"straining_the_slab": 1.04, "straining_the_adsorbate": 0.44, "joining_the_two_in_those_shapes": -2.52}, "rVV10's_term_within_the_whole_eV": -0.24, "bader_charges_e": {"net_on_the_adsorbate's_atoms": -0.03, "at_its_closest_bonds_before_and_after": {"adsorbate O (which had bonds to 1 C)": [-1.18, -1.29], "surface Si (which had bonds to 4 O)": [3.31, 3.34]}}, "dipole_of_the_free_adsorbate_debye": 2.21, "shift_of_the_vacuum_level_on_adsorption_eV": -0.71, "other_relaxed_structures": [{"binding": "No atom of it is within bonding distance of the surface. It donates 1 hydrogen bond and accepts 1 hydrogen bond.", "energy_from_the_same_zero_eV": -0.88}], "structure": {"about": "In Å, from the slab's nearest atom, with z along the outward normal.", "cell_ang": [[12.048, 0.0, 0.0], [-0.184, 12.041, 0.0], [0.0, 0.0, 31.0]], "adsorbate": ["O -0.93 -2.34 -0.30", "C -1.01 -3.40 0.39", "O -1.62 -4.43 0.05", "C -0.31 -3.46 1.77", "F -1.22 -3.59 2.73", "F 0.52 -4.49 1.81", "F 0.38 -2.34 1.98", "H -0.45 -1.51 0.05"], "nearest_atoms_of_the_slab": ["O 0.00 0.00 0.00", "Si -2.60 -4.61 -1.53", "H 0.85 0.23 0.39", "O -3.38 -3.16 -1.04", "O -1.66 -6.01 -1.89", "O -1.63 -3.69 -2.53", "Si -0.67 1.18 -0.98", "O -4.11 -5.47 -1.36", "O -2.26 0.91 -0.79", "O -0.29 0.92 -2.54", "Si -1.57 -2.91 -3.92", "Si -0.52 -6.50 -2.94", "O -4.44 -0.88 -0.70", "O -0.23 -2.02 -4.05"]}}, "orbital_levels_from_the_vacuum_eV": {"about": "A thin slab's edges differ from a thick crystal's, and may be those of either face. An empty level within 1.2 eV of the vacuum is left out.", "r²SCAN+rVV10": {"clean_slab_over_the_whole_zone": {"highest_filled": -8.0, "lowest_empty": -2.19}, "free_adsorbate": {"highest_filled": -7.88, "lowest_empty": -2.14}, "with_the_adsorbate_on_the_mesh": {"highest_filled": -6.88, "lowest_empty": -3.23, "shares_of_those_on_the_adsorbate": [0.0, 0.97]}}, "HSE06": {"clean_slab_over_the_whole_zone": {"highest_filled": -8.93, "lowest_empty": -2.01}, "free_adsorbate": {"highest_filled": -8.9, "lowest_empty": -1.68}, "with_the_adsorbate_on_the_mesh": {"highest_filled": -7.78, "lowest_empty": -2.75, "shares_of_those_on_the_adsorbate": [0.0, 0.97]}}}, "runs_below": "They are those on the slab with its adsorbate, and any that ran out of memory. The references' had like inputs, and are left out with their warnings. The first steps were stopped after six on purpose, which the DFT code can call a failure.", "run_times": ["relaxations with a learned potential, and not DFT (103 atoms): 41 s on one shared H100.", "search for poses with the learned potential PET-MAD-S 1.6.0 and D3 (103 atoms): 1,085 s on 16 vCPUs (Intel Xeon).", "r²SCAN+rVV10 first steps from several poses in the DFT code, 4 runs (103 atoms): 201 to 666 s each on 8 vCPUs (AMD EPYC, Intel Xeon).", "r²SCAN+rVV10 relaxation, 6 runs (103 atoms): 78 to 489 s each on 8 vCPUs (AMD EPYC, Intel Xeon).", "r²SCAN+rVV10 single point, 3 runs (103 atoms): 88 to 179 s each on 8 vCPUs (AMD EPYC).", "rev-vdW-DF2 and RPBE single points, 2 runs (103 atoms): 30 to 71 s each on 8 vCPUs (AMD EPYC, Intel Xeon).", "HSE06 single point, 2 runs (103 atoms): 265 to 292 s each on 8 vCPUs (AMD EPYC).", "run in the DFT code that needed more memory, 2 runs: 277 to 402 s each on 8 vCPUs (AMD EPYC).", "ωB97M-V single point, 2 runs (103 atoms): 610 to 831 s each on 16 vCPUs (AMD EPYC)."]}